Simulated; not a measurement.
{"formula": "Cu2ZnSiS4", "space_group": "I-42m", "property": "point defect", "of": {"defect": "N on S's site"}, "method": {"name": "r²SCAN supercell at one k-point, searched from several starting structures in PBEsol, corrected for its size, and set against HSE06's band edges", "program": "VASP 6.6.1, with our DFT code for the band edges and the permittivity, and pydefect 0.10.1 for the correction", "known_error": "Twenty-four acceptors' levels were 0.26 eV from measured ones on average, and mostly too deep; formation energies were 0.5 eV off for Schottky and Frenkel pairs, nearly all in halides, and a like calculation of neutral oxygen vacancies was 0.8 eV off."}, "notes": ["Charges from +1 to −1 were calculated, in a supercell of 48 atoms whose images lie 9.8 Å apart. There, at one mean-value k-point, away from Γ, VASP relaxed nine defect structures with PBEsol, and then, with r²SCAN, the best at each charge that the defect held. A relaxation stops, often at its first step in the second functional, once it is predicted to gain under 4 meV more in the first or 8 meV in the second, and that gain is counted. One that runs out of steps may have up to 50 meV left. The size correction (after Kumagai and Oba) uses a static permittivity of 8.4 to 9.4 by axis.", "N₂ is taken as no richer than at 1000 K and 1 bar, and all else is at 0 K.", "The remaining notes are on the crystal's structure and ground state.", "r²SCAN puts Cu's and Ag's filled d levels too high, so such a compound's gap is typically 0.6 to 1.1 eV too narrow, and can close."], "caution": "Some of these results are doubtful; see the notes after them.", "structure": {"cell": {"a": 5.225, "c": 10.486}, "sites": [["Cu", "4d", 0, 0.5, 0.25], ["Zn", "2a", 0, 0, 0], ["Si", "2b", 0, 0, 0.5], ["S", "8i", 0.2333, 0.2333, 0.3772]], "relaxed_in": "r²SCAN", "starting_structure": "a calculated one from the Alexandria database"}, "values": {"host_band_gap_eV": 2.54, "stable_charges": [0, -1], "transition_levels": [{"charges": "0/-1", "above_valence_band_eV": 0.91, "below_conduction_band_eV": 1.64}], "formation_energy_with_fermi_level_at_valence_band_top_eV": {"0": 2.27, "-1": 3.18}, "formation_energy_with_fermi_level_in_mid_gap_eV": 1.91, "growth_for_these_energies": {"favours_the_defect": "most", "chemical_potentials_from_elements_at_0_K_eV": {"N": -1.58, "S": -0.85}, "in_equilibrium_with": ["elemental Cu", "solid ZnS from the Materials Project", "solid Si₃N₄ from the Materials Project", "solid Cu₃SiS₄ from Alexandria"]}, "unpaired_electrons": {"0": 1, "-1": 0}}, "ground_state": {"method": "r²SCAN", "program": "our DFT code", "energy_above_hull_meV_per_atom": 0, "magnetic_order": "none"}, "notes_on_the_results": {"notes": ["Aligned by the mean electrostatic potential, HSE06's valence-band top lies 0.73 eV below r²SCAN's, and its conduction-band bottom 0.14 eV above r²SCAN's, whose gap is 1.67 eV with the supercell's settings. Unless it is said below, a deep level stays put while those edges move, so its depth changes by that edge's shift.", "At a charge of −1, it has 1 Si at 1.69 Å, 1 Zn at 1.98 Å and 2 Cu at 2.00 Å, where S had 1 Si at 2.15 Å, 2 Cu at 2.28 Å and 1 Zn at 2.35 Å. At a charge of 0, with one unpaired electron and 61% of the atoms' spin on two Cu and one N, it has 1 Si at 1.71 Å, 2 Cu at 1.95 Å and 1 Zn at 2.01 Å, where S had 1 Si at 2.15 Å, 2 Cu at 2.28 Å and 1 Zn at 2.35 Å, and lies 0.3 Å off the site.", "The following capture's numbers are only for information, and aren't settled, since its level may in truth be shallow. At a charge of 0 the defect can capture an electron from the conduction-band bottom, which frees 1.63 eV. The atoms then move, by 2.7 amu^½ Å in mass-weighted distance, and give 0.17 eV to phonons, so the emission peaks at 1.46 eV. Of that relaxation, 0.08 eV is the correction for the cell's size, mostly for the ions' polarisation beyond it. The motion and its forces are only those within the cell. By the forces that set off that motion, the phonons' mean energy is 50 meV, and so the Huang–Rhys factor is 3.5. That makes the band 0.22 eV wide at half its height in the cold, and 0.25 eV at 300 K. The two states' parabolas cross 3.1 eV up, which is the classical barrier to capture without light. Any error in HSE06's gap passes into these energies.", "With the Fermi level at the valence-band top, the formation energy is 3.50 eV at a charge of +1. By these runs that charge is never stable, and in a larger cell the defect may not keep it.", "The depth of the level (0/−1) is nearly all the valence-band top's move to HSE06's and the size correction, so it may in truth be shallow. Only the nearest neighbours are listed, so longer bonds may be left out. HSE06 often makes so wide a gap too narrow, by a few tenths of an eV or, in the widest, by over 2 eV, so levels may lie further from one edge or both than is given, and one just inside the true gap may be missed. The edges' error also passes into the formation energies of charged states, and of those with a shallow or localised carrier.", "Another form of this crystal is 4 meV per atom lower, so this one may be unstable to a distortion that this supercell can't hold."]}, "run_times": {"this_property": ["Our DFT code, r²SCAN single point (8 atoms, 75 k-points): 6 s on 4 vCPUs (AMD EPYC).", "Our DFT code, HSE06 single point with band energies (8 atoms, 75 k-points, bands at 3 k-points): 46 s on 16 vCPUs (AMD EPYC).", "Our DFT code, r²SCAN single point with band energies (8 atoms, 147 k-points, bands at 4 k-points): 6 s on 4 vCPUs (AMD EPYC).", "Our DFT code, r²SCAN DFPT Γ-point phonons, permittivity and Born charges with their ground state (8 atoms, 5×5×5 k-mesh, further k-points of its own for the field's response): 24 s on 16 vCPUs (AMD EPYC).", "pydefect, finite-size charge corrections, 15 runs: 2 to 3 s each on 4 vCPUs, summing to 32 s.", "Its runs, timed or not, include those on the perfect crystal, and any on an element, but not those behind its hull of competing phases."]}}